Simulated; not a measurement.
{"material": "amorphous Al₆₄Si₃₆ oxide", "family": "silicate glasses and oxynitrides", "design": {"base": "Si", "second": "Al", "second_percent": 64, "third": null, "third_percent": 0, "fourth": null, "fourth_percent": 0, "nitrogen": 0}, "nominal_atomic_percent": {"Al": 23.88, "O": 62.69, "Si": 13.43}, "method": "One cell of this glass, which learned potentials quenched from the melt and DFT then relaxed. One cell's values scatter about the glass's. Springs kept the hot anions from pairing. So fast a quench leaves more disorder than a real glass has, and the composition may really crystallise or unmix. VASP then calculated the cells in r²SCAN+rVV10 at one k-point, without spin. A cell counts as relaxed if no force is over 0.15 eV/Å. A learned potential proposes how the ions follow a strain or a field, and directions in which it slides are pinned. That can leave one cell's modulus a fifth too high. The moduli are Voigt's averages, an upper bound. Neighbours are counted within 1.32 times the cation's usual distance to its three nearest anions, and their means are over the cations. The mean bond length averages each kind of bond's median. The formation energy is from the elements' crystals and molecules, whose runs had their own cutoff and k-meshes, with no correction. The electrons' responses are plain r²SCAN's. The spectrum is of independent electrons on a finer mesh, with the empty bands raised by HSE06's shift. Tauc's line is fitted where α is 30,000 to 200,000 per cm, and no gap is given where it ends well below the cells' lowest transitions. The index is at 633 nm, from ε∞ in a finite field, with that spectrum's dispersion.", "check_against_measurements": {"summary": "Against measurements on dense films and bulk glasses of oxides and oxynitrides, this method's mean error, and its root-mean-square error in a change, were: density 1% low and 5% (45 cases); Young's modulus 18% low and 21% (29 cases); index 1% high and 3% (34 cases); dielectric constant κ 3% low and 37% (76 cases); Tauc gap 13% low and 23% (31 cases, and 1 with no value). Over amorphous materials of all sorts, they were 1% high and 2% for 50 bond lengths, and 1% high and 13% for 53 coordination numbers. No formation energy or thermal conductivity was compared.", "properties": {"density": {"bar": "met", "least_change_taken_as_resolved": "12%"}, "Young's modulus": {"bar": "missed, with an error in a change of 21% (23% among films), against a bar of 11% and 64% for predicting no change", "least_change_taken_as_resolved": "26%"}, "refractive index": {"bar": "missed, with an error in a change of 4.1% among films, against a bar of 3.5% and 19% for predicting no change", "least_change_taken_as_resolved": "7%"}, "dielectric constant κ": {"bar": "missed, with an error in a change of 37% (45% among films), against a bar of 15% and 90% for predicting no change", "least_change_taken_as_resolved": "45%"}, "Tauc gap": {"bar": "missed, with an error in a change of 23%, against a bar of 9% and 39% for predicting no change", "least_change_taken_as_resolved": "26%"}, "mean bond length": {"bar": "missed, with an error in a change of 2.7% among films, against a bar of 2% and 22% for predicting no change", "least_change_taken_as_resolved": "4%"}, "mean coordination number": {"bar": "missed, with an error in a change of 13% (15% among films), against a bar of 10% and 69% for predicting no change", "least_change_taken_as_resolved": "17%"}}}, "atoms_in_the_cell": {"Al": 24, "O": 64, "Si": 14}, "density_g_per_cm3": 2.821, "youngs_modulus_gpa": 117.05, "mean_coordination": 4.316, "mean_bond_length_angstrom": 1.74, "formation_energy_ev_per_atom": -3.085, "static_dielectric_constant": 6.878, "refractive_index": 1.6, "tauc_gap_ev": 6.234, "bulk_modulus_gpa": 78.746, "shear_modulus_gpa": 46.735, "electronic_dielectric_constant": 2.526, "hse06_gap_between_levels_at_gamma_ev": 5.555, "failures": [], "structure_from_the_learned_potential": {"cubic_cell_side_angstrom": 10.709, "positions_angstrom": {"Al": [[7.222, 10.294, 0.348], [5.509, 8.218, 0.119], [1.872, 6.949, 4.4], [5.852, 5.562, 5.978], [2.994, 9.078, 7.942], [0.391, 3.49, 8.267], [9.927, 2.082, 6.158], [5.665, 9.536, 5.725], [0.905, 0.611, 9.63], [8.104, 4.344, 10.278], [8.467, 9.616, 5.708], [1.59, 4.034, 5.29], [9.892, 5.887, 2.914], [3.7, 10.107, 10.664], [1.72, 6.083, 7.512], [3.297, 6.81, 10.081], [3.159, 1.706, 3.663], [8.511, 7.227, 0.625], [1.019, 0.205, 1.681], [7.697, 3.795, 7.676], [8.457, 1.118, 8.322], [2.976, 3.091, 8.722], [5.637, 10.647, 8.824], [5.787, 5.815, 1.151]], "O": [[9.196, 7.479, 2.218], [1.422, 9.895, 8.159], [8.162, 0.574, 1.394], [0.421, 9.482, 2.399], [9.905, 2.487, 2.296], [10.425, 5.231, 1.446], [3.868, 10.191, 8.937], [0.005, 4.364, 9.75], [4.574, 4.458, 6.233], [0.034, 6.416, 7.732], [4.985, 4.802, 2.266], [10.082, 0.292, 8.661], [7.547, 5.667, 0.669], [0.254, 7.095, 3.704], [7.353, 8.506, 0.397], [2.126, 0.073, 0.291], [9.346, 2.711, 7.869], [4.071, 3.714, 9.917], [3.612, 8.372, 0.137], [1.916, 8.569, 5.0], [7.424, 0.147, 9.38], [2.031, 4.462, 8.088], [5.913, 8.663, 8.885], [9.875, 9.096, 6.706], [1.99, 5.911, 0.012], [5.794, 0.056, 7.079], [9.763, 6.962, 10.185], [5.545, 7.394, 2.018], [9.142, 9.201, 4.165], [3.265, 6.786, 3.399], [5.226, 1.453, 9.659], [1.467, 3.522, 1.084], [1.574, 1.59, 2.747], [8.781, 5.086, 3.896], [3.902, 9.264, 6.406], [6.831, 10.636, 4.922], [0.886, 4.043, 3.678], [10.582, 0.881, 0.471], [5.048, 6.443, 10.397], [4.454, 2.2, 2.683], [2.793, 7.306, 8.339], [6.141, 3.057, 0.873], [5.486, 2.04, 5.425], [8.779, 2.6, 4.978], [8.731, 2.756, 10.644], [0.323, 0.73, 6.213], [4.683, 8.789, 4.206], [6.682, 3.798, 9.275], [6.808, 3.39, 3.449], [3.158, 0.143, 4.326], [8.575, 5.1, 8.657], [7.018, 8.57, 6.356], [7.013, 2.178, 7.43], [6.006, 6.45, 7.44], [5.426, 10.057, 0.448], [1.446, 2.15, 8.988], [7.336, 4.492, 5.984], [8.406, 0.542, 6.575], [0.421, 3.408, 6.406], [2.979, 2.904, 4.986], [3.726, 2.253, 7.419], [1.872, 5.761, 5.711], [8.303, 7.581, 8.264], [5.741, 6.462, 4.52]], "Si": [[9.23, 1.705, 1.026], [4.29, 2.902, 6.095], [0.829, 4.859, 0.326], [6.79, 7.78, 7.814], [10.121, 8.499, 3.166], [9.461, 6.531, 8.667], [3.246, 9.4, 4.894], [0.054, 10.263, 7.286], [6.696, 1.116, 6.158], [7.946, 3.875, 4.499], [5.565, 3.307, 2.397], [0.727, 3.034, 2.431], [4.808, 7.225, 3.479], [5.481, 2.951, 10.071]]}}, "structure_relaxed_by_dft": {"cubic_cell_side_angstrom": 10.672, "positions_angstrom": {"Al": [[7.189, 10.229, 0.374], [5.504, 8.154, 0.147], [1.868, 6.884, 4.389], [5.802, 5.533, 5.96], [2.995, 9.066, 7.913], [0.345, 3.479, 8.264], [9.853, 2.048, 6.165], [5.648, 9.527, 5.693], [0.906, 0.594, 9.634], [8.389, 4.319, 10.154], [8.424, 9.62, 5.706], [1.547, 3.992, 5.262], [9.839, 5.875, 2.93], [3.682, 10.032, 10.655], [1.736, 6.071, 7.478], [3.337, 6.743, 10.013], [3.11, 1.686, 3.631], [8.529, 7.195, 0.608], [1.034, 0.178, 1.716], [7.656, 3.838, 7.631], [8.415, 1.174, 8.393], [2.949, 3.095, 8.727], [5.616, 10.614, 8.813], [5.873, 5.723, 1.098]], "O": [[9.172, 7.471, 2.219], [1.411, 9.856, 8.168], [8.114, 0.53, 1.45], [0.475, 9.411, 2.441], [9.812, 2.546, 2.221], [10.416, 5.272, 1.462], [3.845, 10.177, 8.932], [10.486, 4.331, 9.796], [4.523, 4.429, 6.236], [0.075, 6.497, 7.665], [4.985, 4.801, 2.249], [10.046, 0.323, 8.661], [7.645, 5.595, 0.622], [0.231, 7.054, 3.752], [7.343, 8.448, 0.382], [2.132, 0.067, 0.326], [9.3, 2.736, 7.857], [4.125, 3.754, 9.82], [3.607, 8.296, 0.14], [1.92, 8.479, 5.054], [7.398, 0.116, 9.374], [1.943, 4.465, 8.149], [5.853, 8.641, 8.85], [9.815, 9.077, 6.712], [1.969, 5.876, 10.593], [5.796, 0.056, 7.072], [9.78, 6.973, 10.113], [5.573, 7.334, 1.984], [9.117, 9.195, 4.176], [3.239, 6.781, 3.345], [5.262, 1.487, 9.602], [1.449, 3.523, 1.053], [1.514, 1.608, 2.739], [8.691, 5.069, 3.847], [3.886, 9.313, 6.366], [6.84, 10.626, 4.922], [0.841, 4.052, 3.654], [10.54, 0.809, 0.518], [5.089, 6.394, 10.344], [4.4, 2.185, 2.649], [2.84, 7.281, 8.275], [6.133, 3.07, 0.87], [5.427, 2.011, 5.419], [8.745, 2.587, 4.955], [8.677, 2.578, 10.484], [0.333, 0.728, 6.21], [4.678, 8.738, 4.191], [6.781, 3.834, 9.265], [6.752, 3.327, 3.447], [3.08, 0.073, 4.169], [8.592, 5.163, 8.49], [6.981, 8.535, 6.317], [6.967, 2.219, 7.413], [5.996, 6.413, 7.422], [5.402, 10.006, 0.467], [1.412, 2.17, 9.033], [7.277, 4.471, 5.939], [8.391, 0.589, 6.6], [0.4, 3.385, 6.401], [2.935, 2.865, 4.961], [3.627, 2.233, 7.399], [1.896, 5.694, 5.697], [8.256, 7.646, 8.269], [5.703, 6.409, 4.496]], "Si": [[9.175, 1.641, 1.012], [4.231, 2.872, 6.086], [0.806, 4.868, 0.322], [6.744, 7.769, 7.787], [10.093, 8.467, 3.194], [9.445, 6.604, 8.575], [3.224, 9.342, 4.853], [0.044, 10.235, 7.292], [6.679, 1.139, 6.163], [7.889, 3.846, 4.471], [5.525, 3.285, 2.378], [0.684, 3.046, 2.398], [4.802, 7.173, 3.428], [5.543, 2.988, 10.004]]}}, "run_times": ["melt and quench on the learned potential PET-MAD-S 1.6 (with VASP's single points, to correct its pressure), 6 runs (99 to 102 atoms): 2,758 to 7,194 s each on 4 vCPUs (AMD EPYC, Intel Xeon).", "r²SCAN+rVV10 relaxation in VASP, 6 runs (99 to 102 atoms): 201 to 359 s each on 16 vCPUs (AMD EPYC, Intel Xeon).", "r²SCAN response to a field in VASP, 4 runs (99 to 102 atoms): 758 to 1,826 s each on 16 vCPUs (AMD EPYC).", "r²SCAN+rVV10 force constants in VASP, 4 runs (99 to 102 atoms): 426 to 543 s each on 16 vCPUs (AMD EPYC).", "r²SCAN+rVV10 elastic constants in VASP, 6 runs (99 to 102 atoms): 780 to 1,011 s each on 16 vCPUs (AMD EPYC).", "HSE06 levels in VASP, 4 runs (99 to 102 atoms): 121 to 138 s each on 16 vCPUs (AMD EPYC).", "r²SCAN optical spectrum in VASP, 4 runs (99 to 102 atoms): 314 to 677 s each on 16 vCPUs (AMD EPYC, Intel Xeon)."]}